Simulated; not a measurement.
{"material": "amorphous SiO₂/largely crystalline HfO₂ with an oxide layer of 50% In and 50% Li, at 3.6×10¹⁴ cations/cm²", "family": "thinner and thicker dipole layers between amorphous silica and largely crystalline hafnia", "design": {"dopant": "Li", "codopant": "In", "share": 50, "cations": 4}, "added_cations_1e14_per_cm2": {"In": 1.81, "Li": 1.81}, "method": "Learned potentials made this structure. NEP89 quenched the two films, and PET-MAD relaxed them, and then, with every mass set to 25 u, melted the middle of the stack at 5000 K, held it at 3200 K for 4.5 ps, cooled it to 1400 K in 9 ps and then to 100 K, and relaxed it. r²SCAN at 500 eV (PAW, Γ point, dipole correction) then relaxed it for up to 12 steps, towards 0.12 eV/Å. Atoms tagged 0 stayed where the potentials put them, and those tagged 2 moved as one body. The undoped stacks' and crystalline oxides' values were calculated beforehand in the DFT code, with the same PAW files. A threshold shift is the vacuum step of a blank, which is the same stack with a layer of HfO₂, less this stack's. The blank's layer has as many cations as this one. What HSE06 adds to the blank is taken from a blank with eight. No cell was tested for whether bonds still join the silica to the hafnia.", "check_against_measurements": "At this dose the method failed its check. With La, Al and Y, mean shifts from the blank were 0.165 V off, where predicting no shift gives 0.166, though the three came out in the measured order. From the stack with no layer, which wasn't the check's zero, they were 0.05 V off. The measured values were interpolated or scaled from other doses, and the other elements and quantities are unchecked at this one. No measured shift was compared for In. No measured shift was compared for Li.", "limits": "There is no silicon channel, gate metal or fixed charge, and the layer was put at the interface by hand. The potentials have no explicit long-range electrostatics. PET-MAD's energies favour large dipoles more than r²SCAN's do, so it probably exaggerates differences between layers. The slab's free faces can set its gap. The melt's height is fixed by an assumed volume for each oxide, which the added thickness mostly repeats.", "note": "This is one small glass. Its step scatters from glass to glass by 0.6 to 1.2 V, depending on the layer, so only the mean of many is a prediction. A state's shares are as the DFT code divides it among the atoms, and another division would give other shares.", "zero_of_the_shifts": "The blank only adds HfO₂ to HfO₂, which should shift nothing, yet its vacuum step lies 0.21 ± 0.05 V from that of the stack with no layer, for an unknown cause. So the zero of these shifts is unsure by about that much, and those from the blank were mostly more negative than the measured ones.", "threshold_shift_of_all_cells_V": {"mean": -0.477, "standard_error": 0.083, "cells": 128, "mean_from_the_stack_with_no_layer": -0.264}, "r2SCAN": {"vacuum_step_hafnia_less_silica_eV": 0.269, "slab_gap_eV": 2.739, "highest_filled_state_shares": {"O": 0.93, "Si": 0.0, "Hf": 0.07, "Li": 0.0, "In": 0.0}, "lowest_empty_state_shares": {"O": 0.52, "Si": 0.45, "Hf": 0.0, "Li": 0.02, "In": 0.01}, "threshold_shift_V": -1.598, "largest_force_left_eV_per_angstrom": 0.116, "dopants": {"In": {"effective_coordination_number": 4.27, "oxygen_bond_angstrom": 2.078, "share_of_its_oxygens_on_Si": 1.0, "share_of_its_oxygens_on_Hf": 0.11}, "Li": {"effective_coordination_number": 2.55, "oxygen_bond_angstrom": 2.03, "share_of_its_oxygens_on_Si": 1.0, "share_of_its_oxygens_on_Hf": 0.0}}, "Si_O_Si_bridges": 41, "oxygens_on_one_Si": 14, "O_O_bonds": 0}, "structure_from_the_learned_potentials": {"cell_angstrom": [10.5, 10.5, 27.0], "elements": "O Si O O Si O O O Si O O O Si Si O O Si O O Si Si Si O O O O O O O Si Si O O Si O Si Si O Si O O O O O O O Si O O Si O Si O Si O Si O O O Si O O O Si O O Si Si O O O O O O Hf O O Hf O Hf O Hf O O Hf O O O O O O Hf O O Hf Hf O O Hf O Hf O O O O O O Hf Hf Hf O Hf O Hf Hf O Hf O O O O Hf O O O Hf Hf O O Hf O O O Hf O O Hf O O O Hf O O O O Li O Li In O O In", "tags": "11101001111001111000000001101101110011010000100011111010011010010000101122212222121121212211212111112211211111222112112211221221122212111222122111111111", "positions_angstrom": [[9.874, 7.363, 12.272], [8.852, 8.697, 12.116], [5.884, 6.04, 9.051], [5.727, 4.44, 7.231], [4.979, 9.813, 13.532], [9.86, 3.636, 5.831], [4.069, 10.345, 7.57], [7.088, 7.787, 10.008], [0.558, 1.626, 11.78], [6.759, 3.664, 9.434], [5.631, 6.256, 11.884], [3.89, 1.062, 5.227], [5.192, 7.603, 6.015], [6.622, 4.08, 14.485], [1.328, 4.588, 9.967], [3.201, 5.852, 8.992], [1.609, 5.993, 9.183], [2.062, 2.992, 5.58], [9.553, 6.292, 5.989], [6.739, 4.906, 8.388], [4.602, 10.347, 6.024], [10.162, 10.208, 6.457], [0.714, 2.523, 7.767], [4.682, 3.587, 5.143], [3.867, 2.398, 7.486], [8.978, 9.866, 13.133], [3.517, 4.619, 11.672], [0.279, 1.008, 5.66], [8.954, 2.285, 9.276], [8.324, 8.523, 9.286], [3.622, 2.554, 5.866], [1.178, 7.161, 10.239], [5.492, 4.027, 13.272], [5.935, 7.783, 11.225], [6.201, 0.14, 6.192], [4.479, 6.776, 8.859], [0.975, 7.115, 11.871], [0.701, 1.303, 10.143], [4.22, 1.172, 8.512], [1.884, 8.225, 12.54], [7.399, 4.626, 5.255], [4.439, 8.884, 5.317], [8.222, 4.952, 7.702], [5.248, 6.187, 5.221], [4.347, 1.111, 10.028], [1.017, 6.368, 7.697], [5.783, 4.693, 5.638], [9.318, 7.638, 8.325], [8.661, 4.405, 10.979], [1.893, 4.379, 11.508], [1.097, 0.424, 12.709], [4.565, 5.291, 12.741], [3.418, 8.192, 17.499], [8.778, 4.847, 6.156], [6.039, 4.728, 15.874], [7.301, 9.563, 6.695], [8.658, 9.953, 5.916], [1.578, 2.906, 12.003], [1.197, 5.582, 12.371], [10.303, 7.266, 7.081], [7.075, 2.099, 11.376], [10.142, 0.188, 8.011], [4.367, 7.405, 7.386], [7.974, 3.04, 10.387], [7.586, 9.566, 8.297], [0.325, 8.695, 6.427], [10.347, 1.604, 8.778], [0.586, 2.57, 6.152], [7.282, 2.599, 14.657], [6.732, 8.081, 6.292], [9.099, 9.177, 10.553], [4.581, 7.868, 10.09], [8.867, 9.417, 19.842], [5.367, 6.694, 20.042], [1.868, 8.169, 21.428], [8.895, 7.798, 16.016], [3.609, 1.773, 21.851], [0.114, 0.332, 20.321], [5.36, 4.165, 19.845], [0.114, 5.581, 20.328], [3.88, 6.018, 13.976], [5.369, 8.168, 21.432], [1.541, 8.066, 15.435], [2.057, 0.016, 15.834], [7.115, 0.33, 20.329], [5.19, 2.346, 16.725], [7.113, 1.77, 21.856], [2.636, 2.844, 16.519], [0.117, 9.464, 21.795], [1.865, 6.694, 20.04], [0.174, 8.091, 17.837], [9.083, 3.912, 17.792], [1.864, 1.445, 20.036], [9.579, 2.079, 12.169], [8.861, 2.917, 21.432], [1.702, 9.414, 17.631], [3.782, 4.955, 18.147], [4.033, 8.753, 14.418], [6.931, 1.131, 16.375], [7.456, 7.815, 12.337], [1.862, 2.916, 21.429], [7.12, 9.464, 21.805], [5.432, 7.317, 16.266], [7.071, 0.043, 18.195], [3.617, 7.024, 21.851], [7.598, 5.344, 14.132], [6.278, 0.138, 14.014], [5.558, 4.006, 17.733], [8.884, 9.373, 17.604], [2.088, 9.709, 13.91], [0.114, 1.77, 21.852], [3.615, 5.581, 20.326], [8.866, 6.695, 20.041], [3.574, 1.173, 16.508], [1.85, 4.194, 17.666], [8.864, 1.447, 20.039], [0.111, 6.692, 16.463], [7.232, 8.017, 17.88], [3.619, 9.467, 21.803], [0.118, 7.022, 21.856], [0.162, 5.481, 18.22], [7.333, 6.535, 16.437], [5.372, 9.415, 19.846], [5.365, 1.443, 20.042], [7.1, 5.36, 18.168], [8.868, 8.168, 21.429], [7.114, 5.58, 20.33], [9.062, 5.261, 16.295], [1.927, 5.684, 16.25], [3.614, 0.331, 20.326], [7.105, 4.213, 21.806], [1.871, 9.416, 19.842], [7.462, 2.755, 17.567], [5.361, 2.918, 21.431], [8.584, 0.128, 16.106], [0.087, 0.04, 18.208], [5.398, 8.899, 17.725], [8.856, 4.167, 19.848], [7.119, 7.02, 21.857], [1.862, 4.165, 19.846], [3.424, 7.1, 15.628], [0.107, 4.212, 21.802], [3.61, 4.216, 21.803], [5.265, 10.324, 16.36], [0.212, 2.96, 17.64], [5.192, 2.29, 11.414], [3.714, 0.299, 13.197], [3.811, 9.656, 10.957], [8.094, 5.798, 12.252], [5.31, 9.073, 12.066], [3.36, 0.263, 18.22], [7.945, 1.164, 13.069]]}, "structure_after_r2SCAN": {"cell_angstrom": [10.5, 10.5, 27.0], "elements": "O Si O O Si O O O Si O O O Si Si O O Si O O Si Si Si O O O O O O O Si Si O O Si O Si Si O Si O O O O O O O Si O O Si O Si O Si O Si O O O Si O O O Si O O Si Si O O O O O O Hf O O Hf O Hf O Hf O O Hf O O O O O O Hf O O Hf Hf O O Hf O Hf O O O O O O Hf Hf Hf O Hf O Hf Hf O Hf O O O O Hf O O O Hf Hf O O Hf O O O Hf O O Hf O O O Hf O O O O Li O Li In O O In", "tags": "11101001111001111000000001101101110011010000100011111010011010010000101122212222121121212211212111112211211111222112112211221221122212111222122111111111", "positions_angstrom": [[10.062, 7.432, 12.162], [9.026, 8.765, 12.065], [5.907, 6.071, 9.012], [5.727, 4.44, 7.231], [5.253, 9.92, 13.379], [9.86, 3.636, 5.831], [4.069, 10.345, 7.57], [7.2, 7.74, 9.977], [0.775, 1.713, 11.723], [6.738, 3.654, 9.413], [5.817, 6.307, 11.785], [3.89, 1.062, 5.227], [5.192, 7.603, 6.015], [6.905, 4.174, 14.251], [1.381, 4.601, 9.951], [3.233, 5.814, 8.93], [1.649, 5.986, 9.146], [2.062, 2.992, 5.58], [9.553, 6.292, 5.989], [6.739, 4.906, 8.388], [4.602, 10.347, 6.024], [10.162, 10.208, 6.457], [0.714, 2.523, 7.767], [4.682, 3.587, 5.143], [3.867, 2.398, 7.486], [9.303, 9.932, 13.045], [3.692, 4.707, 11.534], [0.279, 1.008, 5.66], [8.943, 2.265, 9.209], [8.378, 8.561, 9.268], [3.622, 2.554, 5.866], [1.286, 7.203, 10.153], [5.715, 4.053, 13.097], [6.038, 7.828, 11.154], [6.201, 0.14, 6.192], [4.479, 6.776, 8.859], [1.165, 7.19, 11.785], [0.771, 1.356, 10.094], [4.22, 1.172, 8.512], [2.116, 8.31, 12.364], [7.399, 4.626, 5.255], [4.439, 8.884, 5.317], [8.222, 4.952, 7.702], [5.248, 6.187, 5.221], [4.409, 1.079, 10.021], [1.017, 6.368, 7.697], [5.783, 4.693, 5.638], [9.318, 7.638, 8.325], [8.754, 4.452, 10.753], [2.072, 4.442, 11.451], [1.362, 0.48, 12.562], [4.769, 5.311, 12.606], [3.758, 8.321, 17.266], [8.778, 4.847, 6.156], [6.343, 4.88, 15.609], [7.301, 9.563, 6.695], [8.658, 9.953, 5.916], [1.843, 2.951, 11.931], [1.394, 5.662, 12.31], [10.303, 7.266, 7.081], [7.254, 2.105, 11.365], [10.142, 0.188, 8.011], [4.367, 7.405, 7.386], [8.003, 3.07, 10.308], [7.586, 9.566, 8.297], [0.325, 8.695, 6.427], [10.347, 1.604, 8.778], [0.586, 2.57, 6.152], [7.573, 2.713, 14.476], [6.732, 8.081, 6.292], [9.168, 9.253, 10.489], [4.631, 7.878, 10.065], [9.225, 9.565, 19.533], [5.725, 6.842, 19.732], [2.226, 8.316, 21.118], [9.234, 7.955, 15.705], [3.967, 1.921, 21.542], [0.472, 0.48, 20.012], [5.718, 4.313, 19.535], [0.472, 5.729, 20.018], [4.121, 6.055, 13.837], [5.727, 8.316, 21.122], [1.874, 8.195, 15.201], [2.334, 0.162, 15.598], [7.473, 0.478, 20.019], [5.506, 2.491, 16.437], [7.471, 1.918, 21.547], [2.988, 2.995, 16.206], [0.475, 9.612, 21.485], [2.223, 6.842, 19.73], [0.5, 8.239, 17.55], [9.415, 4.069, 17.486], [2.222, 1.592, 19.726], [9.848, 2.231, 12.191], [9.219, 3.065, 21.123], [2.038, 9.56, 17.38], [4.124, 5.135, 17.821], [4.31, 8.835, 14.212], [7.241, 1.284, 16.18], [7.628, 7.909, 12.296], [2.22, 3.064, 21.119], [7.478, 9.612, 21.495], [5.764, 7.451, 15.994], [7.437, 0.173, 17.909], [3.975, 7.172, 21.542], [7.896, 5.395, 13.852], [6.581, 0.201, 13.802], [5.894, 4.145, 17.45], [9.234, 9.53, 17.277], [2.368, 9.791, 13.757], [0.472, 1.917, 21.543], [3.973, 5.729, 20.017], [9.224, 6.843, 19.731], [3.898, 1.312, 16.172], [2.18, 4.317, 17.363], [9.222, 1.595, 19.729], [0.426, 6.834, 16.181], [7.589, 8.165, 17.57], [3.977, 9.614, 21.493], [0.476, 7.17, 21.546], [0.488, 5.618, 17.915], [7.666, 6.682, 16.141], [5.73, 9.563, 19.537], [5.723, 1.591, 19.733], [7.446, 5.51, 17.863], [9.226, 8.316, 21.119], [7.472, 5.728, 20.02], [9.386, 5.411, 15.98], [2.223, 5.806, 15.966], [3.972, 0.478, 20.016], [7.463, 4.36, 21.496], [2.229, 9.563, 19.532], [7.773, 2.91, 17.339], [5.719, 3.066, 21.121], [8.898, 0.31, 15.784], [0.428, 0.193, 17.894], [5.742, 9.016, 17.448], [9.214, 4.315, 19.538], [7.477, 7.168, 21.547], [2.22, 4.313, 19.536], [3.745, 7.181, 15.458], [0.465, 4.36, 21.492], [3.968, 4.363, 21.493], [5.586, 10.453, 16.111], [0.535, 3.112, 17.305], [5.338, 2.102, 11.573], [4.012, 0.458, 13.103], [3.905, 9.649, 10.876], [8.293, 5.918, 11.984], [5.5, 9.19, 11.892], [3.683, 0.453, 17.908], [8.28, 1.228, 13.027]]}, "run_times": ["melt and quench of 2 cells with the learned potential PET-MAD, 64 runs (152 atoms): 3,425 to 6,943 s each on 4 vCPUs (AMD EPYC, Intel Xeon).", "r²SCAN relaxation, 128 runs (152 atoms): 103 to 882 s each on 16 vCPUs (AMD EPYC, Intel Xeon).", "HSE06 single point, 4 runs (152 atoms): 341 to 690 s each on 16 vCPUs (AMD EPYC, Intel Xeon)."]}